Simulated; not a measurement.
{"formula": "Rb2CoO3", "space_group": "Cmce", "property": "lattice thermal conductivity", "of": {"temperature_K": 600}, "method": {"name": "the phonons' Boltzmann equation with three-phonon, four-phonon and isotope scattering but none by spins, and wave-like tunnelling between branches, on forces from r²SCAN+U", "program": "The DFT code, phono3py 4.13 and FourPhonon 1.3, with our own scripts for the force constants", "known_error": "In our tests near 300 K, some in PBEsol, crystals that were too anharmonic for this method or had imaginary modes came out at 0.3 to 4 times the measured value."}, "notes": ["The crystal is taken as perfectly ordered, and any mixing of its elements on one kind of site, as in a solid solution, would usually lower the conductivity, and greatly if their masses differ widely.", "The forces are those of the antiferromagnetic state that was calculated, at 0 K. Heat that the spins carry is left out, and so is their scattering of phonons. That scattering would lower the lattice's part, above all where the spins are disordered. In our test at 300 K, MnF₂, MnO and MnTe, and NiO and Fe₂O₃ with a U, came out at 0.7 to 1.4 times their measured conductivities, but Cr₂O₃ at 3.4 times.", "An element's sites are numbered in the order in which the structure lists them.", "Wavevectors q are in the reciprocal axes of the conventional cell.", "The remaining notes are on the crystal's structure and ground state.", "In our tests on oxides, the gap in r²SCAN with a U missed measured ones by 0.5 eV on average, and was about as often too wide as too narrow.", "r²SCAN+U can choose the wrong magnetic order, or give one to a crystal that really has none."], "caution": "Some of these results are doubtful; see the notes after them.", "values": {"conductivity_W_per_m_K": null}, "structure": {"cell": {"a": 5.846, "b": 11.825, "c": 13.163}, "sites": [["Rb", "8f", 0, 0.0587, 0.1405], ["Rb", "8f", 0, 0.1363, 0.5751], ["Co", "8f", 0, 0.2432, 0.3293], ["O", "8e", 0.25, 0.2733, 0.25], ["O", "8f", 0, 0.0988, 0.3606], ["O", "8f", 0, 0.1682, 0.9356]], "relaxed_in": "r²SCAN+U (U = 2.3 eV on Co)", "starting_structure": "a calculated one from the Materials Cloud three-dimensional crystals database, as copied in the data set Massive Atomic Diversity"}, "ground_state": {"method": "r²SCAN+U", "program": "dft", "energy_above_hull_meV_per_atom": 0, "magnetic_order": "antiferromagnetic"}, "notes_on_the_results": {"notes": ["The conductivity isn't settled, since in displacements as large as thermal motion's at 600 K the cubic forces are 33.6% of the harmonic ones, and we trust force constants of the lattice at rest only up to 30%. The fitted force constants give no imaginary phonon.", "Its phonons' widths are on average 10.3% of their frequencies, where we trust this perturbation theory only up to 8%. Without four-phonon scattering, whose calculated rates are unsure once they are so high, the mean width would be 6.5%. The solution itself came to 0.92 W/(m K), as a mean over directions. That and the figures below may be far off, and count as no values. In our tests, crystals that were too anharmonic mostly came out at 0.4 to 0.9 times their measured conductivities, but CuI at 4 times. The force constants were fitted to the forces in 30 randomly displaced supercells, with Born charges found by perturbation theory with PBEsol+U, on the crystal as relaxed in that, with a U of 3.32 eV on Co.", "By direction, the solution came to 1.23 W/(m K) along a, 0.69 along b and 0.83 along c.", "The heat capacity is 2.08 MJ/(m³ K). In displacements as large as classical thermal motion's, the cubic forces are 34% of the harmonic ones. The strongest bonds set that figure, which says little of a loosely held atom. Over all the modes, most of which carry little heat, the phonons' widths are on average 10.3% of their frequencies, and would be 6.5% without four-phonon scattering. Four-phonon collisions make 22% of the scattering of those that carry the heat.", "Half of the heat is carried by phonons below 34 cm⁻¹, and nine tenths below 187, in a spectrum that reaches 738 and whose widest gap runs from 375 to 622. Half is carried by free paths of over 11 nm, in modes that hold 0.59% of the heat capacity. Half is carried by phonons that are faster than 2.0 km/s, and half by those that live longer than 3.9 ps. These medians follow whichever modes still carry the heat, so more scattering can raise them.", "By frequency, in steps of 50 cm⁻¹ from zero, the shares of the heat are 73, 14, 2, 3, 2 and 3%, with 4% above 300. By branch, counted from the lowest at each wavevector, the first 6 carry 31, 23, 12, 4, 8 and 1%, and the other 66 together 22%.", "These are the 8 modes with the largest shares of the heat on this mesh of 270 wavevectors, each with its number of equivalent wavevectors, its frequency, speed and lifetime, and their joint share: branch 1 at q = (0, 1/5, 1/3), ×4, 20 cm⁻¹, 2.0 km/s, 24 ps, 3.9%; branch 2 at q = (1/9, 0, 0), ×2, 14 cm⁻¹, 2.2 km/s, 40 ps, 3.4%; branch 1 at q = (0, 1/5, 0), ×2, 8 cm⁻¹, 1.5 km/s, 93 ps, 3.3%; branch 2 at q = (0, 0, 1/3), ×2, 18 cm⁻¹, 2.0 km/s, 27 ps, 3.0%; branch 3 at q = (1/9, 1/5, 0), ×4, 32 cm⁻¹, 4.0 km/s, 6.0 ps, 3.0%; branch 1 at q = (1/9, 0, 0), ×2, 11 cm⁻¹, 1.8 km/s, 47 ps, 2.8%; branch 3 at q = (1/9, 0, 0), ×2, 30 cm⁻¹, 4.4 km/s, 6.2 ps, 2.2%; branch 5 at q = (1/9, 1/5, 1/3), ×8, 44 cm⁻¹, 3.4 km/s, 2.9 ps, 2.2%. The modes nearest Γ also stand for the longer waves that the mesh misses, so their shares, and those of the lowest frequencies, depend on the mesh. The four-phonon rates are sampled at random, so the lifetime and share of a mode that is scattered mostly that way can be far off.", "It would be 26% higher without four-phonon scattering, the same with one isotope of each element, and 1% lower by relaxation times, which treat every collision as resisting the flow. Tunnelling between modes gives 32% of it, or 0.30 W/(m K), which is left out of the shares of the heat above. Our own correction for the longest sound waves, which phono3py's mesh samples poorly, gives 11% of the conductivity. In grains of 100 nm, whose walls scatter every phonon, it is 0.81 W/(m K), or 88% as much. That includes 0.30 W/(m K) of tunnelling, which was calculated again with the walls' scattering added to the modes' widths. Of the heat in those grains, tunnelling aside, half is carried below 38 cm⁻¹ and nine tenths below 209, and the lowest three branches carry 60%. With tunnelling, the conductivity within such a grain is 1.10 W/(m K) along a, 0.59 along b and 0.74 along c. Tunnelling isn't calculated again for the mean values without four-phonon scattering and with one isotope of each element, but is held at 0.30 W/(m K).", "By the fitted force constants, the lowest optical mode at Γ is 43 cm⁻¹, moving the atoms mostly along a, with 60% of its kinetic energy on Rb (34% on Rb1 and 26% on Rb2), 24% on Co and 16% on O; and the lowest mode of the waves that double the cell, at q = (0, 0, 1/2), is 22 cm⁻¹, moving the atoms mostly along b, with 63% of its kinetic energy on Rb (32% on Rb1 and 31% on Rb2), 20% on Co and 17% on O. Under 40 cm⁻¹ the fit can be off by tens of cm⁻¹, and can hide a weak instability. A mode can be low because its atoms are heavy, so these shares needn't show which atom is held most loosely.", "At 600 K its phonons are strongly damped. Heat then also shifts their frequencies, which is left out, and can change the value by a third or more.", "A separate calculation of its harmonic spectrum, by frozen waves, found no imaginary mode at its own wavevectors."]}, "run_times": {"this_property": ["Drawing of randomly displaced supercells: 3 s on 4 vCPUs (AMD EPYC).", "r²SCAN+U single point, 34 runs (spin-polarised): from 55 s (192 atoms, 1 k-point) to 8.7 min (240 atoms, 2×2×2 k-mesh) on 16 vCPUs, summing to 82 min.", "PBEsol+U single point (48 atoms, 12 k-points, spin-polarised): 53 s on 4 vCPUs (AMD EPYC).", "PBEsol+U single point (48 atoms, 60 k-points, spin-polarised): 31 s on 16 vCPUs (AMD EPYC).", "PBEsol+U relaxation (48 atoms, 12 k-points, spin-polarised, 5 steps): 27 s on 16 vCPUs (AMD EPYC).", "PBEsol+U single point with band energies, 4 runs (48 atoms, 60 k-points, spin-polarised): from 40 s (bands at 10 k-points) to 86 s (bands at 52 k-points) on 16 vCPUs (AMD EPYC), summing to 4.1 min.", "PBEsol+U DFPT permittivity and Born charges with their ground state (48 atoms, 36 k-points, further k-points of its own for the field's response, spin-polarised): 3.7 min on 16 vCPUs (AMD EPYC).", "phono3py and FourPhonon, phonon Boltzmann transport with three-phonon scattering and randomly sampled four-phonon processes, after a fit of force constants to given forces (24 atoms, 270 three-phonon q-points): 6.1 min on 16 vCPUs (AMD EPYC).", "Together these used 26 vCPU-hours."]}}